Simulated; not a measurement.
{"formula": "Er2SiO4Se", "space_group": "Pbcm", "property": "orbital make-up of the electronic states", "method": {"name": "r²SCAN, with Löwdin's projections of the states", "program": "our DFT code", "known_error": "In our tests on 61 crystals, our DFT code and VASP agreed within 0.05 eV on a centre and 1 point on a share nine times in ten, but another choice of orbitals often changes a share by 10 to 60% of itself, and typically moves a centre by 0.1 eV, or by 0.3 for an early metal's d and 0.7 for a metal's p."}, "notes": ["Our DFT code projects the states on free atoms' orbitals, made orthogonal by Löwdin's method, and our own script averages over energy, so counts and shares are approximate.", "A shell's centre is the mean energy of the middle 80% of its filled states, over all its element's atoms, and its marks are the means around their 10% and 90% points. Its count includes its share of the bonds, so a formally empty shell has one too.", "What a shell has below the lowest energy that is counted, as in the 2s bands of N, O and F, is left out, so its count can be short.", "Energies are from the valence-band top, and states are counted down to −12 eV. A shell may have gaps between its marks, so its centre is a mean and needn't be a level. Weight in a distant band can pull a mark far out, and the centre too.", "The shares of the highest filled and the lowest empty state are means over any states that are degenerate with them. Those within 0.3 eV can differ, since a flatter band nearby can outweigh that state.", "The rest of the states lies in shells that aren't named, such as most elements' outer s, or in no orbital, as between the atoms. Most metals' empty p shells aren't projected on, so their neighbours' counts and shares take in part of that weight.", "The d shell of Er is wide enough to take in part of the neighbours' states, so its weight in the filled states can be too high.", "These states are calculated without spin–orbit coupling, which would split Se 4p.", "The remaining notes are on the crystal's structure and ground state.", "Er is calculated as trivalent, with its 4f electrons held in the core, so their moment and levels are left out. Its PAW file is pslibrary's, regenerated with an added f projector that was set by agreement with VASP.", "The gap in r²SCAN is usually too narrow, but the 4f levels that are left out, above all Pr's and Tb's, can really lie inside a wide gap, and make the real one narrower still."], "structure": {"cell": {"a": 5.948, "b": 6.859, "c": 10.692}, "sites": [["Er", "4c", 0.1079, 0.25, 0], ["Er", "4d", 0.368, 0.5272, 0.25], ["Si", "4c", 0.6126, 0.25, 0], ["O", "8e", 0.2229, 0.5674, 0.0317], ["O", "8e", 0.4446, 0.2414, 0.6212], ["Se", "4d", 0.0751, 0.871, 0.25]], "relaxed_in": "r²SCAN", "starting_structure": "a calculated one from the Materials Project"}, "values": {"filled_shells": {"Er 5d": {"electrons_per_atom": 1.3, "centre_eV": -4.81, "lower_mark_eV": -7.8, "upper_mark_eV": -1.7}, "Si 3p": {"electrons_per_atom": 0.8, "centre_eV": -7.1, "lower_mark_eV": -7.8, "upper_mark_eV": -5.6}, "O 2p": {"electrons_per_atom": 5.0, "centre_eV": -5.51, "lower_mark_eV": -7.9, "upper_mark_eV": -3.8}, "Se 4p": {"electrons_per_atom": 4.8, "centre_eV": -1.9, "lower_mark_eV": -3.7, "upper_mark_eV": -0.7}}, "shares_within_0.3_eV_of_the_valence_band_top_percent": {"Se 4p": 85, "Er 5d": 9, "O 2p": 3, "the rest": 3}, "shares_within_0.3_eV_of_the_conduction_band_bottom_percent": {"Er 5d": 78, "O 2p": 4, "Se 4p": 1, "Si 3p": 1, "the rest": 16}, "shares_of_the_highest_filled_state_percent": {"Se 4p": 85, "Er 5d": 9, "O 2p": 4, "the rest": 2}, "shares_of_the_lowest_empty_state_percent": {"Er 5d": 80, "O 2p": 5, "the rest": 15}}, "ground_state": {"method": "r²SCAN", "program": "our DFT code", "energy_above_hull_meV_per_atom": 2, "magnetic_order_without_4f_moments": "none"}, "run_times": {"this_property": ["Our DFT code, r²SCAN single point with density of states (32 atoms, 60 k-points, 480-point k-mesh for the density of states): 75 s on 16 vCPUs (AMD EPYC)."]}}